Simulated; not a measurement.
{"film": "amorphous Ga–Zn oxide (Ga:Zn = 1:2)", "defect": "an oxygen vacancy", "method": "Plane-wave PAW DFT in VASP 6.6.1, with the potentials In_d, Ga_d_GW, Zn, O and H, at 450 eV, in a periodic amorphous cell of about 72 metal atoms, made self-consistent at the one k-point (¼, ¼, ¼). Each run begins with a rough one in PBEsol, which in a charged cell gives a BRMIX warning, as it starts from neutral atoms. Every run is a single point at a structure that r²SCAN relaxed in our DFT code, in a cell that a learned potential had quenched. A defect's structure is a minimum from a search about one site. It needn't be the lowest there, nor its charge the stable one. The cell has one defect for about 100 O, and a uniform background cancels any charge. Its O are matched to the perfect film's by the least movement, which also names any vacant site, and a distance from the defect is from the nearest of that site and its H. r²SCAN and LAK are meta-GGAs, and HSE06 is a screened hybrid. A shift is a core electron's binding energy, as XPS sees it, less its element's mean in the perfect cell. An initial-state shift has no hole, and is that of the depth of r²SCAN's 1s level, for the metals too. A shift with the hole comes from the cost in total energy of taking an electron from one atom's O 1s, In 3d, Ga 2p or Zn 2p shell and out of the cell, while the valence electrons relax, without spin, and the atoms and the other core electrons are held. That cost less the 1s level's depth is set against its mean over eight O, or two atoms of that metal, drawn at random from the perfect cell, and the difference is added to the initial-state shift. A defect's cell is aligned with the perfect one on the levels of the half of the atoms that lie furthest from the defect. The atoms described are any hydroxyl's O, the nearest metal to any H on metal and, where electrons are trapped, the nearby metal or pair of metals whose spheres gain most s electrons in r²SCAN. Beside an H, those must also match the metals that hold the electrons in our DFT code. If that leaves no O or no metal, the most changed one is added, which is that within 4 Å whose 1s level the defect moves most, up or down. In, Ga and Zn count as bonded to O within 2.65, 2.35 and 2.5 Å, and to H within 2.45, 2.2 and 2.25, and H to O within 1.3.", "film's_making": "The film is modelled by 7 cubic, periodic and stoichiometric cells of 156 atoms, with no surface and no hydrogen of their own. A learned potential cooled each from a melt, at 30 K/ps from 1,900 to 700 K, at no pressure. Most compositions were cooled more slowly, but those like this one then tend to crystallise. 1 more of this film's cells was dropped for beginning to crystallise. r²SCAN relaxed the cells to zero pressure, though a cube keeps a shear stress of about 1 GPa, and aged them: it put a vacancy (neutral, and +2) or a proton at each O, or a hydride beside each metal atom, relaxed, undid that and relaxed again, and kept any form that was over 0.04 eV lower with no O–O or metal–metal bond. A wider search can still find lower ones. A sputtered or ALD film isn't made so, and its structure may differ.", "known_errors": "An initial-state shift can have the wrong sign beside a defect: in our first 450 or so defects, r²SCAN's hole added 0.4 to 1.0 eV at a hydroxyl, and took 0.3 to 1.0 eV from a metal with trapped electrons, 0.2 ± 0.1 from a hydride's metal and 0.1 ± 0.2 from an O beside a vacancy. Beside a charged defect that was alone, with no free carriers, the shifts would be roughly 0.2 eV higher for each positive charge and lower for each negative one, which can be 100% of them, and that isn't added. The few drawn atoms leave the zero of the shifts with a hole unsure by about 0.04 eV, or 8% of a shift of 0.5 eV. In five defects' cells, a cutoff of 600 eV or four k-points moved r²SCAN's shifts by at most 0.01 eV, or 2% of their mean size. Between gases, such shifts were within about 5% of those of PySCF with all electrons, though each metal had only two or three gases. No larger cell was tried, and no second code has repeated a film.", "lab_check": "Against hydroxyls' measured O 1s shifts in eight crystalline hydroxides and oxyhydroxides, r²SCAN's were 14% (0.16 eV) off on average, mostly too small, which passes our bar of 25%. LAK's and HSE06's were 12% off. In amorphous InGaZnO₄, ZnGa₂O₄ and ZnAl₂O₄, seven separations of O 1s from a metal's line, less the same in that metal's own oxide, were 92% (0.23 eV) off in r²SCAN, which misses that bar, though the sources themselves scatter by 0.1 to 0.3 eV. The shifts of metal–metal bonds in GaSe and InSe had the right sign and were 33% too small, but are too few for a test. No shift at a vacancy or a hydride was checked.", "series": "XPS shifts: oxygen vacancies in amorphous Ga–Zn oxide (Ga:Zn = 1:2)", "cell": {"name": "cell 2, site 108", "atoms_with_no_defect": "Ga24 Zn48 O84", "side_Å": 12.45, "film's_density_g/cm³": 5.14}, "charge": "+2", "metals_about_the_vacant_site_in_the_perfect_film": "Ga2Zn2", "atoms_within_4_Å_of_the_defect_or_described_below,_by_their_numbers_in_this_cell,_xyz_in_Å": "the vacant site: 0.00 0.00 0.00; Ga 17: 1.07 1.64 -0.61; O 135: -0.62 1.54 -1.57; O 118: 2.25 0.23 -0.31; Zn 33: -2.17 -1.06 0.11; O 97: -1.24 -1.46 1.89; Zn 52: 0.51 -2.46 -1.19; O 88: -2.78 0.96 0.32; Ga 22: 0.21 -0.37 2.93; O 132: -0.49 1.34 2.60; O 145: -1.43 -2.34 -1.38; O 131: 0.98 -2.86 0.62; O 112: 1.34 2.78 0.89; O 90: 1.86 -0.80 2.57; O 106: 1.50 -1.51 -2.54; Zn 34: -2.00 2.37 1.41; Zn 48: 3.22 0.08 1.40; Zn 68: -2.49 2.05 -1.45; Ga 6: 3.00 -0.64 -1.77; Ga 11: -0.56 -3.26 1.48; O 146: 1.74 2.31 -2.19; Ga 19: 0.18 2.26 -3.14; Ga 15: 0.89 2.61 2.77", "about_this_form": ["The film doesn't go back once this defect is undone, so its changes include a lasting rearrangement."], "atoms": [{"line": "O 1s of atom 97", "is": "the most changed O within 4 Å", "neighbours_(and_how_many_O_each_metal_has)": "Ga at 1.93 Å (4 O), Ga at 1.97 Å (4 O), Zn at 2.05 Å (4 O), Ga at 2.08 Å (4 O)", "from_the_defect_Å": 2.69, "in_the_perfect_film": "Ga at 1.84 Å (4 O), Ga at 1.89 Å (4 O), Ga at 1.90 Å (4 O)", "moved_from_there_Å": 0.21, "initial-state_shift_in_r²SCAN_eV": 1.26, "of_which_the_change_from_the_perfect_film_eV": 0.87, "shift_with_the_hole_eV": {"r²SCAN": 1.25, "LAK": 1.28, "HSE06": 1.33}}, {"line": "Zn 2p of atom 33", "is": "the most changed metal within 4 Å", "neighbours": "O at 1.92, 2.05, 2.10 and 2.12 Å; nearest metal Ga at 2.76 Å", "from_the_defect_Å": 2.42, "in_the_perfect_film": "O at 1.98, 2.00, 2.01 and 2.01 Å; nearest metal Ga at 2.72 Å", "moved_from_there_Å": 1.41, "initial-state_shift_in_r²SCAN_eV": 0.55, "of_which_the_change_from_the_perfect_film_eV": 0.6, "shift_with_the_hole_eV": {"r²SCAN": 0.54, "LAK": 0.56, "HSE06": 0.6}}], "other_atoms_within_4_Å": {"columns": "the atom (and its neighbours), its distance from the defect in Å, its initial-state shift in r²SCAN, and the change in that from the perfect film, in eV", "rows": ["Ga 17 (4 O) 2.05 0.70 0.11", "O 135 (Ga2Zn, was GaZn2) 2.28 0.36 0.46", "O 118 (Ga2Zn) 2.28 0.45 0.15", "Zn 52 (4 O) 2.78 0.11 -0.03", "O 88 (GaZn3, was GaZn2) 2.95 0.14 0.82", "Ga 22 (4 O) 2.96 0.66 0.43", "O 132 (Ga2Zn2) 2.96 0.82 0.18", "O 145 (GaZn3, was GaZn2) 3.07 0.53 0.70", "O 131 (GaZn2, was GaZn3) 3.08 0.00 -0.18", "O 112 (Ga2Zn2) 3.21 0.91 0.04", "O 90 (GaZn2) 3.27 -0.33 0.16", "O 106 (GaZn3) 3.32 0.22 -0.23", "Zn 34 (4 O) 3.41 0.50 0.46", "Zn 48 (4 O) 3.51 -0.26 0.04", "Zn 68 (4 O) 3.54 0.39 0.31", "Ga 6 (4 O) 3.54 -0.13 -0.06", "Ga 11 (4 O) 3.62 0.21 0.15", "O 146 (Ga2Zn) 3.63 -0.16 -0.62", "Ga 19 (4 O) 3.87 0.15 0.05", "Ga 15 (4 O) 3.91 0.47 0.13"]}, "initial-state_shifts_in_r²SCAN_of_the_cell's_83_O": {"mean_change_from_the_perfect_film_of_the_11_within_4_Å_eV": 0.21, "greatest_eV": {"here": 1.26, "at_the_same_sites_in_the_perfect_film": 0.88}, "number_over_+0.8_eV": {"here": 5, "at_the_same_sites_in_the_perfect_film": 2}}, "rough_addition_to_the_shifts_beside_the_defect_if_it_were_alone,_with_no_background_or_free_carriers,_as_a_point_charge_in_the_film's_calculated_static_permittivity_eV": 0.51, "mean_seconds_for_one_hole_on_16_vCPUs,_with_the_last_two_starting_from_r²SCAN's_orbitals": {"the start in PBEsol": 194, "r²SCAN": 259, "LAK": 400, "HSE06": 2164}, "run_times": ["r²SCAN ground state, with core levels and field gradients, in VASP, 2 runs (155 to 156 atoms): 365 to 499 s each on 16 vCPUs (Intel Xeon).", "single points with a core hole in r²SCAN, then LAK, then HSE06, in VASP, 2 runs (155 atoms): 2,675 to 3,363 s each on 16 vCPUs (Intel Xeon).", "LAK ground state, with core levels and field gradients, in VASP (155 atoms): 372 s on 16 vCPUs (Intel Xeon).", "HSE06 ground state, with core levels and field gradients, in VASP (155 atoms): 3,103 s on 16 vCPUs (AMD EPYC)."]}